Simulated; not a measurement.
{"formula": "LaYTe3", "space_group": "Cmcm", "property": "point defect", "of": {"defect": "Te vacancy", "site": ["Te", "8f", 0, 0.3549, 0.562]}, "method": {"name": "r²SCAN+rVV10 supercell at one k-point, searched from several starting structures in PBEsol, corrected for its size, and set against HSE06's band edges", "program": "VASP 6.6.1, with our DFT code for the band edges and the permittivity, and pydefect 0.10.1 for the correction", "known_error": "Seven anion vacancies' levels were 0.6 eV from measured ones on average; formation energies were 0.5 eV off for Schottky and Frenkel pairs, nearly all in halides, and a like calculation of neutral oxygen vacancies was 0.8 eV off."}, "notes": ["The remaining notes are on the crystal's structure and ground state.", "With spin–orbit coupling a gap in r²SCAN+rVV10 is usually too narrow, so it needn't be nearer the real one than the gap without."], "caution": "Some of these results are doubtful; see the notes after them.", "structure": {"cell": {"a": 4.362, "b": 14.216, "c": 10.85}, "sites": [["La", "4c", 0, 0.25, 0.25], ["Y", "4a", 0, 0, 0], ["Te", "4c", 0, 0.9134, 0.25], ["Te", "8f", 0, 0.3549, 0.562]], "relaxed_in": "r²SCAN+rVV10", "starting_structure": "a calculated one from the Alexandria database"}, "values": {"host_band_gap_eV": 0.57, "stable_charges": [2, 1, 0], "further_charges_may_be_stable": true, "transition_levels": [{"charges": "+2/+1", "above_valence_band_eV": 0.48, "below_conduction_band_eV": 0.09, "kind": "shallow donor"}, {"charges": "+1/0", "above_valence_band_eV": 0.55, "below_conduction_band_eV": 0.02, "kind": "shallow donor"}], "formation_energy_with_fermi_level_at_valence_band_top_eV": {"+2": 0.54, "+1": 1.02, "0": 1.57}, "formation_energy_with_fermi_level_in_mid_gap_eV": 1.11, "growth_for_these_energies": {"favours_the_defect": "most", "chemical_potentials_from_elements_at_0_K_eV": {"Te": -1.73}, "in_equilibrium_with": ["solid Y₂Te₃ from the Materials Project", "solid Y₃Te₄ (structure by analogy)"]}, "opposite_growth": {"chemical_potentials_from_elements_at_0_K_eV": {"Te": -0.44}, "in_equilibrium_with": ["solid Y₂Te₃ from the Materials Project", "solid La₃YTe₆ (structure by analogy)", "solid La₆Te₁₁ from our own calculations"], "adds_to_formation_energy_eV": 1.29}}, "ground_state": {"method": "r²SCAN+rVV10", "program": "our DFT code", "energy_above_hull_meV_per_atom": 5, "magnetic_order": "none"}, "notes_on_the_results": {"notes": ["Charges from +2 to 0 were calculated, in a supercell of 50 atoms whose images lie 10.9 Å apart. There, at one mean-value k-point, away from Γ, VASP relaxed six defect structures with PBEsol, and then, with r²SCAN+rVV10, the best at each charge that the defect held. A relaxation stops, often at its first step in the second functional, once it is predicted to gain under 4 meV more in the first or 8 meV in the second, and that gain is counted. One that runs out of steps may have up to 50 meV left. The size correction (after Kumagai and Oba) uses a static permittivity of 17 to 20 by axis. Of two sites it is on the one that is lowest at a charge of +2, by 0.23 eV in PBEsol. Its other charges were started only there, and on another site its levels may differ.", "Aligned by the mean electrostatic potential, HSE06's valence-band top lies 0.19 eV below r²SCAN+rVV10's, and its conduction-band bottom 0.07 eV above r²SCAN+rVV10's, whose gap is 0.31 eV with the supercell's settings. These values leave out spin–orbit coupling, which narrows the ground state's gap by 0.17 eV. Unless it is said below, a deep level stays put while those edges move, so its depth changes by that edge's shift.", "The level (+2/+1) is shallow: no deeper state of its electron was found by a search that began in PBEsol, and a hydrogen-like model with a calculated band mass of 0.58 free-electron masses binds it by roughly 0.088 eV. The level (+1/0) is shallow: no deeper state of its electron was found by a search that began in PBEsol, and a hydrogen-like model with a calculated band mass of 0.58 free-electron masses binds it by roughly 0.022 eV.", "At a charge of +2, its 2 nearest Y (at first 3.08 Å away) move about 0.3 Å outwards, and its 3 nearest La (at first 3.34 to 3.70 Å away) move about 0.2 Å outwards.", "These energies put the crystal 5 meV per atom above its competing phases of other formulas, which is within the functional's error, so it is taken as level with them, which narrows the chemical potentials' range or fixes them.", "Much of the conduction-band bottom lies on La, whose 4f levels r²SCAN+rVV10 misplaces, so the defect's levels are less sure than usual. No run was made at a negative charge, since the search stops where PBEsol shows no level of the defect's own for more electrons, so such a state isn't ruled out.", "The remaining notes are on the crystal's structure and ground state.", "In r²SCAN+rVV10, a gap as narrow as this crystal's is often half the real one, or less."]}, "run_times": {"this_property": ["Our DFT code, r²SCAN single point, 2 runs (10 atoms): 12 s (48 k-points) and 18 s (108 k-points) on 4 vCPUs (AMD EPYC).", "Our DFT code, r²SCAN single point with band energies (10 atoms, 80 k-points, bands at 102 k-points): 14 s on 16 vCPUs (AMD EPYC).", "Our DFT code, r²SCAN single point with band energies (10 atoms, 80 k-points, bands at 19 k-points): 16 s on 4 vCPUs (AMD EPYC).", "Our DFT code, HSE06 single point with band energies (10 atoms, 48 k-points, bands at 1 k-point): 4.0 min on 16 vCPUs (AMD EPYC).", "Our DFT code, r²SCAN single point with band energies (10 atoms, 81 k-points, bands at 4 k-points): 12 s on 4 vCPUs (AMD EPYC).", "Our DFT code, r²SCAN DFPT Γ-point phonons, permittivity and Born charges with their ground state (10 atoms, 108 k-points, further k-points of its own for the field's response): 1.9 min on 16 vCPUs (AMD EPYC).", "pydefect, finite-size charge corrections, 5 runs: 2 to 3 s each on 4 vCPUs (AMD EPYC), summing to 14 s.", "Its runs, timed or not, include those on the perfect crystal, and any on an element, but not those behind its hull of competing phases."]}}